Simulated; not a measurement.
{"property": "capture of carriers at a defect's level", "host": "Hf₀.₅Zr₀.₅O₂ in hafnia's polar orthorhombic form, with Hf and Zr in alternate (001) planes", "formula": "HfZrO4", "space_group": "Pc", "defect": "C on a site of O next to La on a site of Hf", "symbol": "C_O–La_Hf", "level": "(-1/-2)", "method": "Every value is calculated by DFT, and not measured, in our plane-wave PAW DFT code. Each is under its method's name: the screened hybrid HSE06; DD-r²SCAN, which is r²SCAN with a share of 1/ε∞ = 0.205 of unscreened exact exchange; the middle-range hybrid HISS; or plain r²SCAN, whose gap is too narrow. The cell has 144 sites, on r²SCAN's lattice, with one mean-value k-point and smooth cutoffs centred on 510 eV (HSE06 and HISS) and 540 eV (DD-r²SCAN and r²SCAN). Each charge's start came from a search of many sites, shapes and spins in r²SCAN and HSE06, on an earlier build. HSE06 relaxed those starts. To find two states that a downhill path joins, one charge's structure is then given the other charge and relaxed. Each method relaxed both states at those spins, and followed each along the line through the minima, with closed shells kept unpolarised. Lower electronic states were searched for at both minima's structures, and not at the other points. The points take a looser SCF tolerance than the default, which moved a test's energy by under 0.2 meV. Where the carrier leaves its orbital on the defect, the difference of the two curves is extended as a straight line. Levels have Kumagai and Oba's correction (Phys. Rev. B 89, 195205), and count from that method's own band edges. The ions beyond the cell are added, as a second vibration that a point charge displaces, to the relaxation energies, Huang–Rhys factors, light, barriers and cross-sections. Cross-sections follow Alkauskas, Yan and Van de Walle (Phys. Rev. B 90, 075202), on each method's anharmonic curves. All take HSE06's electron–phonon coupling with the bands within 26 meV of the edge, uncorrected for the cell's charge, and a point charge's Sommerfeld factor at HSE06's harmonic mean mass. That analysis is by our own code. There is no spin–orbit coupling, dispersion term, vibrational entropy or narrowing of the gap by vibrations.", "lab_check": {"result": "This kind missed most of the marks that were set before it was compared with measurements. Only its levels passed. The figures are HSE06's, mostly for Si, Ge and GaN, and no gate oxide or silicon nitride was checked.", "levels": "Passed in HSE06 and DD-r²SCAN, and missed in the other two. 55 of 57 were found, and missed by 0.13 eV on average (10% of the gap), and by up to 0.67. DD-r²SCAN's missed by 0.13, HISS's by 0.18 and r²SCAN's by 0.28. Differences within a host missed by 0.14 eV, which is 90% of their mean size, though those over 0.2 eV had the right sign in 93% of pairs. The only three in oxides (Ga₂O₃ and ZnO) were all about 0.4 eV too shallow (34 to 71% of their depth). HSE06's gaps of GaN and AlN are 8% too narrow, and the other hybrids' 5 to 16% too wide. Oxides' gaps may be further off.", "relaxation_energies": "Missed. 20 were too large by 0.17 eV on average (53% of the measured mean), as an offset and not a factor, and the other hybrids' were larger still. In GaN about 0.07 eV of that comes from how the measured ones are defined. Changes within a host were good to 28%, and those over 0.1 eV had the right sign in 96% of pairs. Ten phonon energies were 37% too low, largely as they leave out the ions beyond the cell.", "light": "Missed. All 16 energies were too low, by 0.45 eV on average (17%; DD-r²SCAN's missed by 12% and HISS's by 11%) and by up to 1.3 in ZnO, though changes over 0.2 eV within a host all had the right sign. Ten widths in GaN were within 11% on average, but their order was unreliable.", "cross_sections": "Missed badly. 30 of 44 got a value. The 16 that release under three times their relaxation energy were off by a median factor of 10, and by up to 10⁵. The other 14 were off by a median factor of about 6,000, and by up to 10¹⁰ or more, nearly all too low, as were all 7 at attractive centres.", "barriers": "Missed. The cross-sections' own had a value for only 11, which missed by 0.02 eV on average, or as much as their size. Of the 16 classical barriers on the curves, 8 were under 0.1 eV, and the rest were 0.12 to 2.3 eV. So a high barrier or a small cross-section here doesn't show that the real capture is slow."}, "known_error": "A random sample, of 69 levels of 25 defects, was repeated in HSE06 in a cell about twice as large, at one k-point. In gaps over 2 eV the levels moved by 0.3% of the gap on average, the relaxation energies by 1.5% of their mean and the barriers by 5% of theirs. In narrower gaps those were 1.3%, 7% and 27%, the last mostly in a few cases. Cross-sections typically moved under twofold, but at worst by over 10⁵ (in Ge). By the later, fuller set of those repeats, about one in nine distances between the minima, and one in seven Huang–Rhys factors, moved by 10% or more. Searching 26 crossings in all coordinates changed their barriers by about 20% of their mean, and lowered 5 by over 0.1 eV. In a small cell, VASP's HSE06 repeated 172 sums of the two relaxation energies to 0.3% of their mean in the wider gaps, and to 0.5% in the narrower. In one more it ended in another electronic state, and was 55% higher. A barrier that rests on an extended curve is rough. Searching 61 defects again, with three times the random moves, found a lower state at 7 of their 183 stable charges (4%).", "definitions": "Q is the mass-weighted distance along the straight line from the higher charge's minimum (x = 0) to the lower's (x = 1). A charge's relaxation energy is its energy at the other's structure above its own minimum. Its phonon energy is from the cell's curvature along Q about that minimum, and its Huang–Rhys factor counts the phonons in its relaxation. A barrier on the curves is the least classical energy at which the two states meet, with the carrier at its band's edge. Tunnelling or a crossing off the line can make a real activation energy far lower, and a repulsive centre's field adds to it. Marcus's is (released − λ)²/4λ, for the mean relaxation energy λ, where the two are within twofold. A capture is inverted if it releases more than the final charge's relaxation energy. Light's energies are vertical ones, between the level and that band's edge. They're given where they lie in the gap and both charges keep the carrier on the defect, and don't show that it glows. A width is at half height, for a Gaussian. It takes one vibration along the line for all those in the cell, and so is narrower than they would give wherever soft and stiff ones both take part. A cross-section is for direct capture by many phonons alone, into one final structure, and is the coefficient over √(3kT/m), with the density-of-states mass. It leaves out capture through excited or hydrogen-like states, other vibrations, Auger capture and light, so a real one can be far larger. The carrier is taken to be in its band, though many oxides trap holes by themselves. A host's atom between the sites, with an empty site beside it, has sometimes just swung aside by about 1 Å, with its bonds whole. A small v is a vacancy.", "notes_with_values_in_HSE06_unless_they_name_another_method": ["In this host HSE06 traps a hole with no defect, about 0.35 eV from its band's edge. So a defect binds one only by as much as its level is deeper than that.", "Some of these results are doubtful; see the notes after them."], "band_gap_eV": {"HSE06": 5.62, "DD-r²SCAN": 6.33, "HISS": 6.49, "r²SCAN": 4.47}, "level_above_valence_band_eV": {"HSE06": 3.94, "DD-r²SCAN": 4.18, "HISS": 4.51, "r²SCAN": 3.04}, "distance_between_the_minima_u½Å": {"HSE06": 5.25, "DD-r²SCAN": 5.23, "HISS": 5.24, "r²SCAN": 5.28}, "longest_move_of_an_atom_Å": {"HSE06": 0.5, "DD-r²SCAN": 0.5, "HISS": 0.51, "r²SCAN": 0.51}, "part_of_each_relaxation_energy_from_ions_beyond_the_cell_eV": 0.29, "states": [{"charge": -1, "net_spin_μB": 0, "structure_in_HSE06": "One C lies 0.73 Å from a 4-fold site of O, with 1 O at 1.54 Å, 1 Hf at 2.12 Å, 2 Zr at 2.12 to 2.36 Å and 1 La at 2.47 Å. One La lies on a 7-fold site of Hf, with 7 O at 2.30 to 2.80 Å and 1 C at 2.47 Å. Those two atoms are 2.47 Å apart.", "relaxation_energy_eV": {"HSE06": 2.09, "DD-r²SCAN": 2.09, "HISS": 2.18, "r²SCAN": 1.87}, "phonon_energy_meV": {"HSE06": 41, "DD-r²SCAN": 40, "HISS": 42, "r²SCAN": 38}, "Huang_Rhys_factor": {"HSE06": 48.0, "DD-r²SCAN": 48.0, "HISS": 49.0, "r²SCAN": 46.0}}, {"charge": -2, "net_spin_μB": 1, "structure_in_HSE06": "One C lies on a 4-fold site of O, with 2 Zr at 2.12 to 2.18 Å, 1 Hf at 2.17 Å, 1 La at 2.27 Å and 3 O at 2.39 to 2.64 Å. One La lies on a 7-fold site of Hf, with 7 O at 2.25 to 3.02 Å and 1 C at 2.27 Å. Those two atoms are 2.27 Å apart.", "relaxation_is_a_rough_one_from_an_extended_curve_in": "HSE06, DD-r²SCAN, HISS and r²SCAN", "relaxation_energy_eV": {"HSE06": 2.76, "DD-r²SCAN": 2.94, "HISS": 3.11, "r²SCAN": 2.6}, "phonon_energy_meV": {"HSE06": 30, "DD-r²SCAN": 31, "HISS": 32, "r²SCAN": 29}, "Huang_Rhys_factor": {"HSE06": 86.0, "DD-r²SCAN": 90.0, "HISS": 93.0, "r²SCAN": 83.0}}], "electron_capture": {"reaction": "C_O–La_Hf(-1) + e⁻ → C_O–La_Hf(-2)", "centre": "repulsive", "energy_released_eV": {"HSE06": 1.68, "DD-r²SCAN": 2.15, "HISS": 1.98, "r²SCAN": 1.43}, "barrier_rests_on_an_extended_curve_in": "HSE06, DD-r²SCAN, HISS and r²SCAN", "barrier_on_the_curves_eV": {"DD-r²SCAN": 0.08}, "Marcus's_barrier_eV": {"HSE06": 0.06, "DD-r²SCAN": 0.01, "HISS": 0.04, "r²SCAN": 0.07}, "absorbed_light_that_frees_the_carrier_eV": {"HSE06": 3.76, "DD-r²SCAN": 4.24, "HISS": 4.16, "r²SCAN": 3.3}, "direct_multiphonon_cross_section_at_300_K_cm²": {"HSE06": 1.7e-19, "DD-r²SCAN": 2.9e-18, "HISS": 2e-19, "r²SCAN": 5.2e-20}, "its_range_among_the_hybrids_in_decades": 1.2, "in_HSE06": {"coupling_eV_per_u½Å": 0.0077, "coupling_taken_at": "C_O–La_Hf(-2)", "Sommerfeld_factor_at_300_K": 0.015, "coefficient_at_300_K_cm³_per_s": 1.4e-12, "cross_section_cm²": {"150 K": 3.1e-21, "450 K": 1.1e-18}, "its_activation_energy_near_300_K_eV": 0.14}}, "hole_capture": {"reaction": "C_O–La_Hf(-2) + h⁺ → C_O–La_Hf(-1)", "centre": "attractive", "energy_released_eV": {"HSE06": 3.94, "DD-r²SCAN": 4.18, "HISS": 4.51, "r²SCAN": 3.04}, "barrier_on_the_curves_eV": {"HSE06": "not found, as the level stops moving", "DD-r²SCAN": "not found, as the level stops moving", "HISS": "not found, as the level stops moving", "r²SCAN": "not found, as the level stops moving"}, "Marcus's_barrier_eV": {"HSE06": 0.24, "DD-r²SCAN": 0.27, "HISS": 0.33, "r²SCAN": 0.07}, "emitted_light_eV": {"HSE06": 1.86, "DD-r²SCAN": 2.09, "HISS": 2.33, "r²SCAN": 1.17}, "its_width_at_0_K_eV": {"HSE06": 0.46, "DD-r²SCAN": 0.46, "HISS": 0.46, "r²SCAN": 0.44}, "no_cross_section": "The curves give none."}, "agreement_between_methods": {"the_level_lies": {"in the gap's upper half": "HSE06, DD-r²SCAN, HISS and r²SCAN"}, "the_electron's_capture_is": {"not inverted": "HSE06, DD-r²SCAN, HISS and r²SCAN"}, "the_hole's_capture_is": {"inverted": "HSE06, DD-r²SCAN, HISS and r²SCAN"}, "range_of_λ_among_the_hybrids_as_percent_of_its_mean": 9}, "atoms_in_HSE06": {"orbital_that_takes_the_carrier": "By Löwdin's projections at x = 0.4 and one k-point, which can make like atoms differ, it has 33% on C1 (mostly p), 16% on O1 (mostly p), 13% on Zr2 (mostly d), 11% on La1 (mostly d) and 6% on Zr1 (mostly d), and 1% on the half of the atoms that is furthest from the defect.", "bonds_and_near_distances_that_change_most_Å_from_-1_to_-2": ["O1–C1 1.535 → 2.389", "Zr1–O11 2.781 → 3.079", "Zr4–O1 2.235 → 1.973", "O10–La1 2.801 → 3.019", "C1–La1 2.470 → 2.269", "Zr2–C1 2.364 → 2.176"], "columns": "atom | place at x = 0, in Å from the defect's middle | move to x = 1, in Å | moments at x = 0 and 1, in μB | Bader charges likewise", "nearest_atoms": ["C1 | -0.69 -0.81 0.63 | 0.07 0.49 -0.07 | 0.00 0.50 | -1.01 -1.51", "La1 | 0.69 0.81 -0.63 | 0.09 0.09 -0.12 | 0.00 0.15 | 2.14 2.08", "O1 | -1.24 -2.17 1.08 | 0.00 -0.42 -0.10 | 0.00 0.08 | -1.24 -1.34", "Zr1 | 0.79 -1.61 1.91 | -0.18 0.06 -0.13 | 0.00 0.05 | 2.56 2.57", "Hf1 | -1.88 -1.51 -0.98 | 0.10 0.00 0.15 | 0.00 0.03 | 2.63 2.68", "O2 | -0.08 2.70 -1.68 | -0.04 0.04 -0.02 | 0.00 0.00 | -1.35 -1.36", "Zr2 | -2.10 0.75 1.71 | 0.01 0.06 -0.01 | 0.00 0.06 | 2.63 2.61", "O3 | 1.50 1.88 1.33 | 0.01 0.04 -0.05 | 0.00 0.00 | -1.34 -1.35", "O4 | 2.29 -0.55 0.60 | -0.03 -0.01 -0.04 | 0.00 0.00 | -1.37 -1.37", "O5 | -0.83 -0.25 -2.21 | 0.01 -0.03 0.00 | 0.00 0.00 | -1.37 -1.37", "O6 | 2.01 -0.63 -2.12 | 0.03 -0.01 -0.03 | 0.00 0.00 | -1.39 -1.39", "O7 | 2.65 1.95 -1.64 | 0.07 0.00 -0.02 | 0.00 0.02 | -1.36 -1.36", "O8 | -0.67 -0.09 3.12 | -0.05 -0.04 0.00 | 0.00 0.02 | -1.38 -1.38", "O9 | -3.26 -0.54 0.39 | 0.01 -0.03 0.05 | 0.00 0.02 | -1.38 -1.39", "O10 | -1.10 2.36 0.86 | -0.06 0.15 0.05 | 0.00 0.01 | -1.40 -1.39", "Zr3 | 0.54 3.55 1.77 | -0.02 0.01 -0.02 | 0.00 0.00 | 2.72 2.71", "Zr4 | -2.11 -4.12 1.73 | 0.01 -0.08 -0.01 | 0.00 0.01 | 2.73 2.72", "O11 | 2.56 -3.12 3.43 | 0.03 -0.05 0.05 | 0.00 0.00 | -1.40 -1.39"]}, "curves_in_HSE06": {"columns": "x | Q in u½Å | the cell's energy in eV above its own minimum, of C_O–La_Hf(-1) | of C_O–La_Hf(-2). Brackets mark a point that the curve leaves out, as one charge's electrons are changing their state there or before it, and a dash one that wasn't obtained.", "points": ["-0.50 | -2.64 | 2.668 | –", "-0.40 | -2.11 | 1.457 | –", "-0.29 | -1.52 | 0.636 | –", "-0.20 | -1.06 | 0.269 | (2.086)", "0.00 | 0.00 | 0.000 | (1.797)", "0.20 | 1.05 | 0.157 | (1.550)", "0.40 | 2.10 | 0.501 | 0.989", "0.60 | 3.15 | 0.916 | 0.454", "0.80 | 4.20 | 1.351 | 0.115", "1.00 | 5.25 | 1.800 | 0.000", "1.22 | 6.41 | 2.362 | 0.147", "1.44 | 7.58 | 3.082 | 0.611", "1.67 | 8.74 | 4.036 | 1.408", "1.90 | 9.95 | 5.332 | 2.603"]}, "host_crystal": {"primitive_cell_Å": ["0.0000 5.0511 0.0000", "-0.0077 0.0000 5.0781", "5.2654 0.0000 -0.0080"], "supercell_matrix": [[-2, 1, -1], [1, -2, -1], [-1, -2, 1]], "nearest_image_Å": 12.5, "means_over_directions_in_r²SCAN": {"optical_permittivity": 4.88, "static_permittivity": 23.6, "mean_longitudinal_optical_phonon_meV": 83}, "masses_of_one_band_and_valley_in_HSE06": {"electron": {"density_of_states": 1.8, "harmonic_mean": 1.8}, "hole": {"density_of_states": 2.5, "harmonic_mean": 1.7}}}, "notes_on_the_results": {"notes_with_values_in_HSE06_unless_they_name_another_method": ["At the other charge's structure C_O–La_Hf(-1) has a lower electronic state than the one whose values are given: by 0.08 eV in HSE06 (net spin 0 μB), 0.21 eV in DD-r²SCAN (net spin 0 μB), 0.14 eV in HISS (net spin 0 μB) and 0.13 eV in r²SCAN (net spin 0 μB).", "This C_O–La_Hf(-2) lies 0.15 eV above the lowest that was found at that charge, and so is metastable. The level between the two charges' lowest states is at 3.80 eV from the valence band's edge.", "C_O–La_Hf(-2) is never the lowest charge (a negative U), by at least 0.05 eV: -1 and -3 are equal at 3.74 eV from the valence band's edge.", "In HSE06, DD-r²SCAN, HISS and r²SCAN the level stops moving along the line before it reaches the valence band. An excited state, which an extended curve may follow, or other motions could still take it there, so this doesn't show that holes are captured slowly.", "In HSE06, DD-r²SCAN, HISS and r²SCAN the carrier changes its orbital on the defect between the minima. The curves keep to one orbital, so barriers beyond that change are less sure."]}, "run_times": ["HSE06 relaxation and search for lower electronic states in our DFT code, 4 runs (144 atoms): 31 to 64 s each on one H100.", "HSE06 in our DFT code: both charges' relaxations, the points of both curves, and the searches for lower electronic states (144 atoms): 344 s on one H100.", "HSE06 relaxation of the perfect supercell, and band edges in the primitive cell, in our DFT code (144 atoms): 24 s on one H200.", "HSE06 electron–phonon couplings with the band edges in our DFT code (144 atoms): 148 s on one H100.", "DD-r²SCAN in our DFT code: both charges' relaxations, the points of both curves, and the searches for lower electronic states (144 atoms): 340 s on one H100.", "DD-r²SCAN relaxation of the perfect supercell, and band edges in the primitive cell, in our DFT code (144 atoms): 24 s on one H200.", "HISS in our DFT code: both charges' relaxations, the points of both curves, and the searches for lower electronic states (144 atoms): 421 s on one H100.", "HISS relaxation of the perfect supercell, and band edges in the primitive cell, in our DFT code (144 atoms): 34 s on one H200.", "r²SCAN in our DFT code: both charges' relaxations, the points of both curves, and the searches for lower electronic states (144 atoms): 1,122 s on 32 vCPUs (Intel Xeon 6975P-C).", "r²SCAN relaxation of the perfect supercell, and band edges in the primitive cell, in our DFT code (144 atoms): 17 s on 32 vCPUs (AMD EPYC)."]}